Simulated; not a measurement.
{"formula": "LiLaGe", "space_group": "P-62m", "property": "orbital make-up of the electronic states", "method": {"name": "r²SCAN, with Löwdin's projections of the states", "program": "our DFT code", "known_error": "In our tests on 61 crystals, our DFT code and VASP agreed within 0.05 eV on a centre and 1 point on a share nine times in ten, but another choice of orbitals often changes a share by 10 to 60% of itself, and typically moves a centre by 0.1 eV, or by 0.3 for an early metal's d and 0.7 for a metal's p."}, "notes": ["Our DFT code projects the states on free atoms' orbitals, made orthogonal by Löwdin's method, and our own script averages over energy, so counts and shares are approximate.", "A shell's centre is the mean energy of the middle 80% of its filled states, over all its element's atoms, and its marks are the means around their 10% and 90% points. Its count includes its share of the bonds, so a formally empty shell has one too.", "Energies are from the Fermi level, and states are counted down to −12 eV, or −17 for La 5d, Ge 4s and Ge 4p. A shell may have gaps between its marks, so its centre is a mean and needn't be a level. Weight in a distant band can pull a mark far out, and the centre too.", "Densities of states are of both spins, and are converged to about 5%, except beside narrow peaks and in dips. Those at the Fermi level are averaged over about 0.1 eV, so beside a steep edge they take in its tail.", "The rest of the states lies in shells that aren't named, such as most elements' outer s, or in no orbital, as between the atoms. Most metals' empty p shells aren't projected on, so their neighbours' counts and shares take in part of that weight.", "The d shell of La is wide enough to take in part of the neighbours' states, so its weight in the filled states and at the Fermi level can be too high.", "The f shell of La is empty in the free atom, so its count is mixed in from other states, and its weight in the filled states and at the Fermi level depends much on the projection."], "caution": "The crystal's structure or ground state is in some doubt; see the notes after the results.", "values": {"filled_shells": {"La 5d": {"electrons_per_atom": 2.1, "centre_eV": -1.7, "lower_mark_eV": -6.1, "upper_mark_eV": -0.5}, "La 4f": {"electrons_per_atom": 0.2, "centre_eV": -0.95, "lower_mark_eV": -3.5, "upper_mark_eV": -0.3}, "Ge 4s": {"electrons_per_atom": 1.4, "centre_eV": -7.49, "lower_mark_eV": -7.8, "upper_mark_eV": -6.8}, "Ge 4p": {"electrons_per_atom": 3.4, "centre_eV": -1.28, "lower_mark_eV": -2.4, "upper_mark_eV": -0.5}}, "states_at_the_fermi_level_per_eV_per_atom": 0.017, "mean_states_per_eV_per_atom_in_ranges_from_the_fermi_level": {"−1.5 to 0 eV": 0.83, "−0.3 to 0 eV": 0.21, "0 to 0.3 eV": 0.03, "0 to 1.5 eV": 0.42}, "shares_at_the_fermi_level_percent": {"La 5d": 45, "Ge 4p": 41, "La 4f": 8, "the rest": 6}, "states_at_the_fermi_level_per_eV_per_atom_of_its_element": {"La 5d": 0.023, "La 4f": 0.004, "Ge 4s": 0.0, "Ge 4p": 0.021}}, "structure": {"cell": {"a": 7.477, "c": 4.446}, "sites": [["Li", "3f", 0.2311, 0, 0], ["La", "3g", 0.5834, 0, 0.5], ["Ge", "1b", 0, 0, 0.5], ["Ge", "2c", "1/3", "2/3", 0]], "relaxed_in": "r²SCAN", "starting_structure": "a calculated one from the Open Quantum Materials Database"}, "ground_state": {"method": "r²SCAN", "program": "our DFT code", "energy_above_hull_meV_per_atom": 0, "magnetic_order": "none"}, "notes_on_the_results": {"notes": ["Within 1.5 eV of the Fermi level the density of states, per eV and atom and averaged over about 0.1 eV, is highest (1.19) at −0.85 eV. It stays above half of that from −1.63 to −0.33 eV, which reaches beyond those 1.5 eV. Within 1.5 eV of the Fermi level it is lowest (0.012) at +0.05 eV.", "The remaining notes are on the crystal's structure and ground state.", "The ground state's bands, in r²SCAN, touch or overlap only slightly, and that functional can close a real gap."]}, "run_times": {"this_property": ["Our DFT code, r²SCAN single point with density of states (9 atoms, 175 k-points, 1,500-point k-mesh for the density of states): 72 s on 4 vCPUs (Intel Xeon)."]}}